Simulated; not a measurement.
{"material": "amorphous Hf₅₁Nb₃₁Y₁₈ oxide", "family": "amorphous high-κ oxides", "design": {"base": "Hf", "second": "Nb", "second_percent": 31, "third": "Y", "third_percent": 18, "fourth": null, "fourth_percent": 0, "nitrogen": 0}, "nominal_atomic_percent": {"Hf": 16.64, "Nb": 10.11, "O": 67.37, "Y": 5.87}, "method": "One cell of this glass, which learned potentials quenched from the melt and DFT then relaxed. One cell's values scatter about the glass's. Springs kept the hot anions from pairing. So fast a quench leaves more disorder than a real glass has, and the composition may really crystallise or unmix. VASP then calculated the cells in r²SCAN+rVV10 at one k-point, without spin. A cell counts as relaxed if no force is over 0.15 eV/Å. A learned potential proposes how the ions follow a strain or a field, and directions in which it slides are pinned. That can leave one cell's modulus a fifth too high. The moduli are Voigt's averages, an upper bound. Neighbours are counted within 1.32 times the cation's usual distance to its three nearest anions, and their means are over the cations. The mean bond length averages each kind of bond's median. The formation energy is from the elements' crystals and molecules, whose runs had their own cutoff and k-meshes, with no correction. The electrons' responses are plain r²SCAN's. The spectrum is of independent electrons on a finer mesh, with the empty bands raised by HSE06's shift. Tauc's line is fitted where α is 30,000 to 200,000 per cm, and no gap is given where it ends well below the cells' lowest transitions. The index is at 633 nm, from ε∞ in a finite field, with that spectrum's dispersion.", "check_against_measurements": {"summary": "Against measurements on dense films and bulk glasses of oxides and oxynitrides, this method's mean error, and its root-mean-square error in a change, were: density 1% low and 5% (45 cases); Young's modulus 18% low and 21% (29 cases); index 1% high and 3% (34 cases); dielectric constant κ 3% low and 37% (76 cases); Tauc gap 13% low and 23% (31 cases, and 1 with no value). Over amorphous materials of all sorts, they were 1% high and 2% for 50 bond lengths, and 1% high and 13% for 53 coordination numbers. No formation energy or thermal conductivity was compared.", "properties": {"density": {"bar": "met", "least_change_taken_as_resolved": "12%"}, "Young's modulus": {"bar": "missed, with an error in a change of 21% (23% among films), against a bar of 11% and 64% for predicting no change", "least_change_taken_as_resolved": "26%"}, "refractive index": {"bar": "missed, with an error in a change of 4.1% among films, against a bar of 3.5% and 19% for predicting no change", "least_change_taken_as_resolved": "7%"}, "dielectric constant κ": {"bar": "missed, with an error in a change of 37% (45% among films), against a bar of 15% and 90% for predicting no change", "least_change_taken_as_resolved": "57%"}, "Tauc gap": {"bar": "missed, with an error in a change of 23%, against a bar of 9% and 39% for predicting no change", "least_change_taken_as_resolved": "26%"}, "mean bond length": {"bar": "missed, with an error in a change of 2.7% among films, against a bar of 2% and 22% for predicting no change", "least_change_taken_as_resolved": "4%"}, "mean coordination number": {"bar": "missed, with an error in a change of 13% (15% among films), against a bar of 10% and 69% for predicting no change", "least_change_taken_as_resolved": "17%"}}}, "atoms_in_the_cell": {"Hf": 16, "Nb": 10, "O": 66, "Y": 6}, "density_g_per_cm3": 6.888, "youngs_modulus_gpa": 129.41, "mean_coordination": 6.406, "mean_bond_length_angstrom": 2.123, "formation_energy_ev_per_atom": -3.452, "static_dielectric_constant": 20.351, "refractive_index": 2.104, "tauc_gap_ev": 4.364, "bulk_modulus_gpa": 107.106, "shear_modulus_gpa": 49.826, "electronic_dielectric_constant": 4.257, "hse06_gap_between_levels_at_gamma_ev": 3.775, "failures": [], "structure_from_the_learned_potential": {"cubic_cell_side_angstrom": 10.913, "positions_angstrom": {"Hf": [[4.581, 8.747, 2.672], [7.968, 0.698, 10.059], [3.62, 5.711, 0.855], [6.521, 4.708, 7.071], [6.5, 7.551, 5.166], [8.094, 1.957, 6.391], [5.96, 8.848, 10.638], [8.54, 9.573, 7.589], [9.318, 3.159, 0.366], [7.587, 7.453, 2.098], [10.648, 7.243, 2.982], [10.469, 10.484, 5.176], [10.275, 10.478, 2.008], [2.164, 8.596, 0.412], [2.285, 4.557, 4.361], [9.433, 8.603, 10.367]], "Nb": [[10.033, 2.36, 3.609], [2.437, 0.362, 4.234], [9.114, 5.814, 8.682], [7.17, 10.524, 4.129], [0.755, 5.873, 10.479], [5.095, 2.161, 4.641], [7.554, 4.528, 3.402], [3.95, 0.157, 9.916], [0.354, 5.795, 6.401], [3.459, 6.751, 6.846]], "O": [[10.736, 9.127, 3.695], [7.848, 8.689, 3.996], [9.565, 1.861, 9.891], [10.278, 9.074, 6.554], [5.424, 9.309, 4.601], [1.235, 4.212, 6.183], [5.871, 0.759, 3.174], [9.043, 3.662, 2.433], [6.134, 2.983, 6.012], [6.817, 8.793, 6.75], [2.361, 10.052, 9.713], [0.556, 6.109, 4.497], [0.836, 6.856, 1.386], [8.799, 0.402, 3.338], [5.647, 3.974, 8.677], [9.021, 10.496, 0.472], [3.778, 3.435, 5.043], [1.047, 9.946, 1.263], [0.669, 3.388, 3.576], [2.81, 4.599, 2.423], [7.439, 2.289, 0.474], [8.318, 3.001, 4.518], [3.259, 7.443, 1.97], [8.239, 3.674, 7.357], [9.115, 7.717, 8.495], [6.406, 9.188, 1.767], [3.092, 6.241, 5.094], [4.948, 9.584, 9.029], [8.521, 4.478, 9.983], [10.05, 1.678, 5.51], [7.08, 5.375, 1.758], [10.487, 1.751, 1.669], [8.483, 10.646, 5.737], [7.587, 9.537, 9.536], [3.175, 1.711, 3.055], [0.564, 0.684, 3.605], [4.853, 4.121, 0.365], [0.208, 5.328, 8.65], [0.099, 4.298, 0.568], [6.401, 0.744, 5.552], [9.453, 5.863, 6.687], [4.052, 9.532, 0.708], [10.033, 10.069, 8.939], [7.767, 0.701, 7.992], [2.97, 9.734, 3.5], [4.034, 1.175, 8.372], [7.151, 5.495, 5.019], [9.47, 8.388, 1.649], [5.836, 0.37, 10.729], [5.358, 6.473, 6.511], [7.223, 6.054, 8.402], [1.444, 10.696, 5.901], [5.781, 7.152, 3.263], [9.804, 6.461, 10.485], [1.394, 7.164, 7.132], [0.585, 8.128, 9.98], [3.342, 5.341, 8.009], [3.416, 1.739, 0.086], [3.9, 0.768, 5.433], [5.955, 3.375, 3.227], [2.336, 4.383, 10.668], [7.565, 7.514, 0.078], [5.111, 6.943, 0.017], [8.911, 6.28, 3.221], [3.45, 8.642, 7.067], [2.541, 6.753, 10.368]], "Y": [[6.522, 5.277, 10.425], [1.742, 2.888, 1.421], [1.052, 9.237, 8.016], [5.439, 2.073, 1.3], [4.992, 10.198, 6.885], [3.69, 3.43, 9.176]]}}, "structure_relaxed_by_dft": {"cubic_cell_side_angstrom": 10.902, "positions_angstrom": {"Hf": [[4.572, 8.739, 2.665], [7.973, 0.691, 10.039], [3.612, 5.705, 0.866], [6.493, 4.72, 7.065], [6.493, 7.536, 5.155], [8.083, 1.974, 6.388], [5.954, 8.839, 10.626], [8.513, 9.563, 7.579], [9.318, 3.139, 0.351], [7.587, 7.447, 2.095], [10.648, 7.221, 2.997], [10.447, 10.468, 5.164], [10.263, 10.457, 2.004], [2.164, 8.591, 0.397], [2.26, 4.576, 4.358], [9.412, 8.581, 10.359]], "Nb": [[10.017, 2.344, 3.605], [2.431, 0.357, 4.245], [9.091, 5.805, 8.67], [7.155, 10.508, 4.134], [0.753, 5.866, 10.473], [5.079, 2.178, 4.64], [7.555, 4.527, 3.398], [3.953, 0.159, 9.915], [0.361, 5.778, 6.449], [3.452, 6.761, 6.83]], "O": [[10.73, 9.107, 3.69], [7.858, 8.66, 3.992], [9.583, 1.829, 9.866], [10.245, 9.063, 6.546], [5.444, 9.32, 4.589], [1.233, 4.194, 6.177], [5.893, 0.768, 3.161], [9.035, 3.647, 2.416], [6.123, 2.995, 6.009], [6.808, 8.78, 6.737], [2.363, 10.034, 9.699], [0.567, 6.11, 4.515], [0.835, 6.819, 1.386], [8.814, 0.396, 3.347], [5.642, 3.966, 8.678], [8.999, 10.462, 0.473], [3.762, 3.446, 5.032], [1.06, 9.936, 1.267], [0.661, 3.378, 3.586], [2.799, 4.588, 2.422], [7.439, 2.278, 0.456], [8.321, 3.009, 4.521], [3.241, 7.445, 1.961], [8.219, 3.685, 7.356], [9.094, 7.709, 8.484], [6.403, 9.172, 1.767], [3.098, 6.256, 5.073], [4.939, 9.572, 9.022], [8.509, 4.459, 9.967], [10.031, 1.663, 5.51], [7.07, 5.379, 1.757], [10.481, 1.739, 1.66], [8.452, 10.631, 5.721], [7.571, 9.527, 9.518], [3.181, 1.703, 3.061], [0.556, 0.676, 3.598], [4.843, 4.113, 0.375], [0.212, 5.333, 8.618], [0.101, 4.278, 0.544], [6.391, 0.759, 5.544], [9.438, 5.857, 6.673], [4.056, 9.525, 0.709], [10.008, 10.064, 8.937], [7.74, 0.696, 7.974], [2.979, 9.714, 3.518], [4.044, 1.172, 8.364], [7.156, 5.497, 5.016], [9.472, 8.361, 1.648], [5.827, 0.36, 10.721], [5.357, 6.465, 6.505], [7.205, 6.061, 8.402], [1.433, 10.686, 5.901], [5.765, 7.146, 3.26], [9.778, 6.439, 10.47], [1.408, 7.18, 7.131], [0.572, 8.111, 9.97], [3.34, 5.34, 7.99], [3.409, 1.735, 0.097], [3.896, 0.78, 5.434], [5.958, 3.377, 3.229], [2.34, 4.39, 10.661], [7.563, 7.512, 0.073], [5.104, 6.939, 0.027], [8.912, 6.261, 3.218], [3.483, 8.647, 7.023], [2.536, 6.751, 10.354]], "Y": [[6.513, 5.265, 10.421], [1.751, 2.869, 1.42], [1.024, 9.259, 8.008], [5.439, 2.077, 1.294], [4.997, 10.213, 6.889], [3.675, 3.433, 9.152]]}}, "run_times": ["melt and quench on the learned potential PET-MAD-S 1.6 (with VASP's single points, to correct its pressure), 6 runs (98 to 102 atoms): 7,016 to 7,883 s each on 4 vCPUs (AMD EPYC, Intel Xeon).", "r²SCAN+rVV10 relaxation in VASP, 6 runs (98 to 102 atoms): 342 to 1,866 s each on 16 vCPUs (AMD EPYC, Intel Xeon).", "r²SCAN response to a field in VASP, 4 runs (98 to 101 atoms): 1,507 to 2,991 s each on 16 vCPUs (AMD EPYC, Intel Xeon).", "r²SCAN+rVV10 force constants in VASP, 4 runs (98 to 101 atoms): 519 to 1,521 s each on 16 vCPUs (AMD EPYC, Intel Xeon).", "r²SCAN+rVV10 elastic constants in VASP, 6 runs (98 to 102 atoms): 825 to 1,731 s each on 16 vCPUs (AMD EPYC, Intel Xeon).", "HSE06 levels in VASP, 4 runs (98 to 101 atoms): 334 to 445 s each on 16 vCPUs (AMD EPYC).", "r²SCAN optical spectrum in VASP, 4 runs (98 to 101 atoms): 657 to 1,102 s each on 16 vCPUs (AMD EPYC, Intel Xeon)."]}